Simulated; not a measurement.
{"material": "MgAgSb", "space_group": "F-43m (216)", "method": "Plane-wave PAW DFT in our DFT code, on a perfect, fully ordered crystal, which may really be disordered, or stable only at another pressure or temperature. The main method, r²SCAN, relaxed it at 0 K within its space group, and searched its primitive cell for a lower electronic or magnetic state. Its Fermi surface is in r²SCAN, PBEsol, LAK (the meta-GGA of Lebeda, Aschebrock and Kümmel), HSE06 and r²SCAN with spin–orbit coupling, all from that structure and any moments, with no further search. Spin–orbit coupling is left out unless it's named. The interpolated bands were cut into sheets at a row of energies, for a thermal mean at 295 K, and Chambers's formula was summed over the electrons' semiclassical orbits on them, without magnetic breakdown. Except in any section on phonons, the scattering isn't calculated. Every state is assumed to have either the same mean free path λ or the same relaxation time, whose size then cancels from the weak-field Hall coefficient.", "definitions": "The Hall tensor R is that of E = (R B) × J, and is negative for electrons. Its mean is a third of its trace. The Hall density is 1/|eR|, from that mean, and counts the carriers only for a single round pocket. ρλ is the resistivity times an equal path, and its mean is that of the mean conductivity. The Hall mobility is the size of the mean R over the mean resistivity, so in an anisotropic metal it mixes directions. It's left out where the anisotropy is extreme, or puts it above the mobility for every choice of axes. The ballistic conductance is per area of the named plane. x lies along a, y in the plane of a and b, and z at right angles to both.", "tests": "Our tests, as shares of a Hall tensor's largest component (or of 0.5e-10 m³/C, if that is more), for assumed scattering: in the main method, finer meshes and sheets moved about 4,000 metals' tensors at 0 K by a median 0.3%, about one in 100 by over 10%, and the worst by 56%. Our own sum over the triangles stands in for the orbits where the usual sheets failed, where ρλ differs over tenfold between directions, or where the tensors at 0 and 295 K lie very far apart. In PBEsol, VASP with BoltzTraP2 repeated 131 cells of up to 8 atoms within a median 2.5% for equal paths and 5% for equal times, though a tenth were over about 20% off, and the worst 73%. The finer settings moved the mean transverse magnetoresistance at 100 T nm by a median 0.3% of itself and up to 20%, where it's over 0.001%. HSE06's k-mesh is twice as coarse as the others', and neither it nor the phonons' meshes were tested.", "lab_check": "Our Hall coefficients missed their lab check, which was fixed beforehand for equal paths. In 15 nonmagnetic compounds at room temperature, two of them silicides and none an aluminide, the main method's differed from the measured ones by a median 59%, with one sign wrong, and 5 of 14 elements' signs were wrong too. For equal times the compounds' differed by 57%, with no sign wrong. With the phonons' own scattering they differed by 39%, with no sign wrong, in the 14 that gave a value. Most of the measurements are of films or were read off figures, and three doubtful ones were left out. Other studies of three of our worst misses, which we looked for only afterwards, differ from those used by up to tenfold and lie nearer to ours, so these figures may overstate our errors up to twofold.", "series": ["Crystals in F-43m with 1 Mg, 1 Sb and 1 X in the primitive cell: Hall coefficients"], "doubts": ["Dispersion may matter to its structure, and was left out, so any weakly bound layers or chains may lie too far apart.", "Some of these results are doubtful; see the notes after them."], "with_the_phonons'_scattering": {"method": "The linearised Boltzmann equation was solved at 295 K, at each functional's own 0 K lattice and without spin–orbit coupling, with harmonic phonons and their couplings from density-functional perturbation theory. It leaves out thermal expansion, anharmonicity, defects and all other scattering. The mean free path is ρλ over the resistivity, averaged over three axes.", "doubts": ["Some of these results are doubtful; see the notes after them."], "by_method": {"r²SCAN": {"Hall_coefficient_1e-10_m3_C": 2.31, "resistivity_uohm_cm": 33.3, "mean_free_path_nm": 16.0, "Hall_mobility_cm2_V_s": 6.9, "cell_lengths_A": [6.511, 6.511, 6.511]}, "PBEsol": {"Hall_coefficient_1e-10_m3_C": 1.32, "resistivity_uohm_cm": 23.0, "mean_free_path_nm": 16.1, "Hall_mobility_cm2_V_s": 5.7, "cell_lengths_A": [6.474, 6.474, 6.474]}, "RPBE": {"Hall_coefficient_1e-10_m3_C": -0.156, "resistivity_uohm_cm": 31.3, "mean_free_path_nm": 11.8, "Hall_mobility_cm2_V_s": 0.5, "cell_lengths_A": [6.645, 6.645, 6.645]}}, "the_resistivity's_lab_check": "This method missed its lab check. At room temperature the main method differed from the measured phonon-limited resistivities of 10 compounds by a factor of 1.6 on average (7 too low). Studies of one compound can differ by 70%. It differed from 16 less certain values, most of which include defects' resistance, by a factor of 1.9 on average (15 too low).", "notes_on_the_results": {"doubts": ["In RPBE the program puts the Hall tensor's numerical error at over 5%.", "With the phonons' scattering, the methods disagree on the mean Hall coefficient's sign."]}}, "Hall_coefficient_at_295_K_for_assumed_scattering_1e-10_m3_C": {"r²SCAN": {"equal_mean_free_paths": 1.24, "equal_relaxation_times": -1.55}, "PBEsol": {"equal_mean_free_paths": 0.772, "equal_relaxation_times": -0.549}, "LAK": {"equal_mean_free_paths": 0.752, "equal_relaxation_times": -2.62}, "HSE06": {"equal_mean_free_paths": 1.08, "equal_relaxation_times": -4.03}, "r²SCAN with spin–orbit coupling": {"equal_mean_free_paths": -7.43, "equal_relaxation_times": -17.2}}, "its_mean_for_equal_paths": {"sign": "The methods disagree on its sign.", "range_across_methods_1e-10_m3_C": 8.67, "as_percent_of_their_mean_size": 380.0, "equal_times_give_the_opposite_sign_in": ["r²SCAN", "PBEsol", "LAK", "HSE06"]}, "by_band_in_r²SCAN_for_equal_paths": {"about": "The bands near the Fermi level, upwards in energy, but for those with next to no part. Two that a screw axis sticks together on a face of the zone count as one.", "bands": [{"percent_of_the_conductivity": 12.0, "part_of_the_mean_Hall_coefficient_1e-10_m3_C": 7.34}, {"percent_of_the_conductivity": 41.5, "part_of_the_mean_Hall_coefficient_1e-10_m3_C": 15.2}, {"percent_of_the_conductivity": 46.5, "part_of_the_mean_Hall_coefficient_1e-10_m3_C": -21.3}]}, "magnetoresistance": {"about": "The rise of the resistivity in a field, in % and to no finer than 0.001, for equal paths. It depends only on the field times the path. A mean is over fields and currents along x, y and z. These values have no lab check.", "transverse_mean": {"r²SCAN": {"100 T nm": 2.2, "1000 T nm": 88.0}, "PBEsol": {"100 T nm": 1.9, "1000 T nm": 68.0}, "LAK": {"100 T nm": 2.0, "1000 T nm": 78.0}, "HSE06": {"100 T nm": 2.2, "1000 T nm": 86.0}, "r²SCAN with spin–orbit coupling": {"100 T nm": 1.7, "1000 T nm": 73.0}}, "longitudinal_mean": {"r²SCAN": {"100 T nm": 1.6, "1000 T nm": 22.0}, "PBEsol": {"100 T nm": 1.5, "1000 T nm": 21.0}, "LAK": {"100 T nm": 1.4, "1000 T nm": 21.0}, "HSE06": {"100 T nm": 1.5, "1000 T nm": 22.0}, "r²SCAN with spin–orbit coupling": {"100 T nm": 0.72, "1000 T nm": 13.0}}}, "Fermi_surface": {"r²SCAN": {"rho_lambda_1e-16_ohm_m2": 53.4, "mean_speed_1e5_m_s": 6.66, "ballistic_conductance_1e15_S_m2": {"(001)": 0.138, "(110)": 0.141, "(111)": 0.142}}, "PBEsol": {"rho_lambda_1e-16_ohm_m2": 36.7, "mean_speed_1e5_m_s": 7.37, "ballistic_conductance_1e15_S_m2": {"(001)": 0.2, "(110)": 0.204, "(111)": 0.208}}, "LAK": {"rho_lambda_1e-16_ohm_m2": 46.6, "mean_speed_1e5_m_s": 7.05, "ballistic_conductance_1e15_S_m2": {"(001)": 0.157, "(110)": 0.162, "(111)": 0.163}}, "HSE06": {"rho_lambda_1e-16_ohm_m2": 52.7, "mean_speed_1e5_m_s": 7.15, "ballistic_conductance_1e15_S_m2": {"(001)": 0.139, "(110)": 0.143, "(111)": 0.144}}, "r²SCAN with spin–orbit coupling": {"rho_lambda_1e-16_ohm_m2": 59.3, "mean_speed_1e5_m_s": 6.4, "ballistic_conductance_1e15_S_m2": {"(001)": 0.12, "(110)": 0.128, "(111)": 0.131}}}, "at_0_K": {"Hall_coefficient_1e-10_m3_C": {"r²SCAN": {"equal_mean_free_paths": 1.26, "equal_relaxation_times": -1.54}, "LAK": {"equal_mean_free_paths": 0.771, "equal_relaxation_times": -2.61}, "HSE06": {"equal_mean_free_paths": 1.11, "equal_relaxation_times": -4.04}, "r²SCAN with spin–orbit coupling": {"equal_mean_free_paths": -2.39, "equal_relaxation_times": -17.8}}, "largest_change_of_a_component_with_finer_meshes_and_sheets_in_r²SCAN": {"equal_mean_free_paths": {"1e-10_m3_C": 0.008, "percent_of_the_largest_component": 0.6}, "equal_relaxation_times": {"1e-10_m3_C": 0.064, "percent_of_the_largest_component": 4.2}}}, "copper_calculated_likewise": {"Hall_coefficient_at_295_K_1e-10_m3_C": {"with_the_phonons'_scattering": {"r²SCAN": -0.399, "PBEsol": -0.389, "RPBE": -0.477}, "equal_mean_free_paths": {"r²SCAN": -0.357, "PBEsol": -0.358, "LAK": -0.35, "HSE06": -0.375}, "equal_relaxation_times": {"r²SCAN": -0.452, "PBEsol": -0.453, "LAK": -0.444, "HSE06": -0.472}}, "transverse_magnetoresistance_at_100_T_nm_percent": {"r²SCAN": 0.027, "PBEsol": 0.027, "LAK": 0.027, "HSE06": 0.028}}, "structure_in_r²SCAN": {"conventional_cell": {"lengths_A": [6.511, 6.511, 6.511], "angles_deg": [90.0, 90.0, 90.0]}, "primitive_vectors_A": [[0.0, 3.2555, 3.2555], [3.2555, 0.0, 3.2555], [3.2555, 3.2555, 0.0]], "fractional_sites": [["Mg", 0.0, 0.0, 0.0], ["Ag", 0.25, 0.25, 0.25], ["Sb", 0.5, 0.5, 0.5]]}, "notes_on_the_results": {"doubts": ["The mean Hall coefficient's sign depends on the scattering: r²SCAN's for equal paths is the opposite of that for equal times and the phonons' own scattering in RPBE, and so may be wrong.", "In r²SCAN its bands' parts of the mean Hall coefficient for equal paths nearly cancel, so unequal scattering could change even its sign."]}, "run_times": ["r²SCAN relaxation of the crystal, with a search for lower electronic states, in our DFT code (3 atoms): 17 s on 32 vCPUs (AMD EPYC).", "r²SCAN Fermi sheets at 295 K, with their orbits in a magnetic field, in our DFT code (3 atoms): 160 s on 16 vCPUs (AMD EPYC 9755).", "r²SCAN Fermi sheets at 0 K, with their orbits in a magnetic field, in our DFT code, 2 runs (3 atoms): 7 to 27 s each on 16 vCPUs (AMD EPYC, Intel Xeon).", "PBEsol Fermi sheets at 295 K, with their orbits in a magnetic field, in our DFT code (3 atoms): 77 s on 16 vCPUs (Intel Xeon).", "LAK Fermi sheets at 295 K, with their orbits in a magnetic field, in our DFT code (3 atoms): 116 s on 16 vCPUs (AMD EPYC).", "LAK Fermi sheets at 0 K, with their orbits in a magnetic field, in our DFT code (3 atoms): 21 s on 16 vCPUs (AMD EPYC 9755).", "HSE06 Fermi sheets at 295 K, with their orbits in a magnetic field, in our DFT code (3 atoms): 129 s on 16 vCPUs (Intel Xeon).", "HSE06 Fermi sheets at 0 K, with their orbits in a magnetic field, in our DFT code (3 atoms): 37 s on 16 vCPUs (Intel Xeon).", "r²SCAN with spin–orbit coupling Fermi sheets at 295 K, with their orbits in a magnetic field, in our DFT code (3 atoms): 49 s on 16 vCPUs (AMD EPYC).", "r²SCAN with spin–orbit coupling Fermi sheets at 0 K, with their orbits in a magnetic field, in our DFT code (3 atoms): 25 s on 16 vCPUs (Intel Xeon).", "r²SCAN phonons and their Hall coefficient, in our DFT code (3 atoms): 470 s on 32 vCPUs (AMD EPYC).", "PBEsol relaxation of the crystal, with a search for lower electronic states, in our DFT code (3 atoms): 42 s on 32 vCPUs (AMD EPYC).", "PBEsol phonons and their Hall coefficient, in our DFT code (3 atoms): 651 s on 32 vCPUs (Intel Xeon).", "RPBE relaxation of the crystal, with a search for lower electronic states, in our DFT code (3 atoms): 32 s on 32 vCPUs (Intel Xeon).", "RPBE phonons and their Hall coefficient, in our DFT code (3 atoms): 1,137 s on 32 vCPUs (Intel Xeon)."]}